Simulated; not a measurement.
{"formula": "Bi3ScS6", "space_group": "R-3", "property": "phonon spectrum", "method": {"name": "harmonic phonons by finite displacements in r²SCAN+rVV10", "program": "The DFT code for the forces and phonopy 4.13 for the interpolation, with our own scripts for the force constants and sums", "known_error": "In our tests of r²SCAN on insulators without moments, the highest optical frequency at Γ, without any longitudinal shift, was typically 1.3% from the measured one (91 crystals) and the entropy at 298 K 1.2% (62), with nine in ten within about 6 and 4%, but one soft polar mode was 30% too low."}, "notes": ["The force constants are from frozen waves at 4 distinct wavevectors, on a superlattice that is at least 16 Å across.", "The LO–TO splitting is from Born charges and ε∞ found by perturbation theory with r²SCAN.", "The optical frequencies at Γ are without the shift of the longitudinal modes.", "The sums over the modes are given whether or not the crystal survives to each temperature, and leave out anharmonicity and thermal expansion.", "An instability between the calculated wavevectors could be missed, as could a weak one to a uniform strain.", "The Debye temperature is that of a Debye spectrum with the same mean frequency, and can lie far from the usual one, which rests on the sound waves.", "The dispersion's lines are in the reciprocal axes of the conventional cell, and run from Γ up to the wave that doubles the primitive cell. A point with * is interpolated, which is least sure for the lowest branches, and can make a real mode imaginary. At ζ = 0 the longitudinal modes have their shift for that direction.", "Wavevectors q are in the reciprocal axes of the conventional cell.", "The vibrations are calculated without spin–orbit coupling, which can shift them with such heavy atoms.", "The remaining notes are on the crystal's structure and ground state.", "Without spin–orbit coupling, the gap in r²SCAN+rVV10 of a compound of Pb, Bi or Po can be far wider than the real one, as it is in PbTe and Bi₂Te₃.", "With spin–orbit coupling a gap in r²SCAN+rVV10 is usually too narrow, so it needn't be nearer the real one than the gap without."], "values": {"has_imaginary_modes": false, "highest_frequency_cm-1": 347, "optical_frequencies_at_gamma_cm-1": [40, 40, 40, 46, 47, 47, 58, 65, 65, 71, 83, 83, 90, 92, 102, 102, 108, 108, 133, 133, 135, 135, 135, 144, 150, 153, 153, 165, 165, 175, 177, 177, 183, 183, 189, 193, 207, 208, 208, 224, 224, 227, 231, 243, 243, 272, 272, 279, 289, 289, 291, 304, 304, 307, 307, 311, 333], "highest_longitudinal_frequency_at_gamma_cm-1": 347, "frequencies_at_zone_boundary_cm-1": {"q = (1/2, 0, 1/2)": [30, 30, 36, 37, 40, 48, 50, 52, 54, 57, 62, 64, 70, 72, 74, 77, 94, 99, 108, 108, 123, 124, 124, 131, 132, 138, 147, 152, 156, 159, 162, 165, 172, 175, 182, 188, 189, 195, 196, 212, 214, 219, 226, 231, 231, 235, 237, 250, 262, 274, 276, 286, 289, 295, 305, 306, 313, 326, 327, 337], "q = (0, 0, 3/2)": [31, 38, 38, 38, 38, 39, 45, 59, 59, 66, 66, 66, 70, 70, 72, 72, 99, 100, 103, 111, 111, 114, 114, 122, 126, 126, 132, 150, 150, 164, 164, 175, 175, 183, 187, 189, 189, 194, 213, 214, 214, 223, 223, 231, 233, 233, 233, 244, 268, 268, 268, 268, 295, 307, 307, 310, 312, 326, 326, 344], "q = (0, 1/2, 1)": [35, 36, 40, 40, 45, 46, 47, 50, 50, 53, 59, 61, 65, 75, 79, 89, 91, 97, 100, 101, 110, 121, 123, 129, 131, 143, 144, 154, 155, 156, 161, 168, 171, 180, 184, 184, 190, 198, 201, 212, 217, 220, 220, 227, 237, 240, 244, 244, 257, 263, 283, 284, 289, 296, 298, 311, 312, 320, 337, 340]}, "dispersion_cm-1": {"(ζ, 0, 0)": {"ζ = 0": [0, 0, 0, 40, 40, 41, 46, 47, 47, 58, 65, 66, 71, 83, 83, 90, 92, 102, 102, 108, 129, 133, 133, 135, 135, 144, 146, 149, 153, 159, 165, 165, 175, 177, 178, 183, 183, 189, 193, 207, 208, 224, 224, 227, 231, 239, 243, 254, 272, 272, 279, 289, 291, 300, 304, 304, 307, 311, 333, 340], "ζ = 3/4*": [31, 33, 37, 40, 41, 44, 49, 51, 54, 57, 62, 64, 70, 74, 79, 82, 87, 94, 100, 109, 117, 119, 123, 125, 134, 139, 144, 150, 153, 156, 161, 170, 177, 178, 184, 187, 190, 200, 203, 210, 213, 217, 220, 227, 232, 237, 240, 247, 260, 270, 275, 282, 292, 299, 302, 310, 316, 321, 330, 343], "ζ = 3/2": [35, 36, 40, 40, 45, 46, 47, 50, 50, 53, 59, 61, 65, 75, 79, 89, 91, 97, 100, 101, 110, 121, 123, 129, 131, 143, 144, 154, 155, 156, 161, 168, 171, 180, 184, 184, 190, 198, 201, 212, 217, 220, 220, 227, 237, 240, 244, 244, 257, 263, 283, 284, 289, 296, 298, 311, 312, 320, 337, 340]}, "(ζ, ζ, 0)": {"ζ = 0": [0, 0, 0, 40, 40, 41, 46, 47, 47, 58, 65, 66, 71, 83, 83, 90, 92, 102, 102, 108, 129, 133, 133, 135, 135, 144, 146, 149, 153, 159, 165, 165, 175, 177, 178, 183, 183, 189, 193, 207, 208, 224, 224, 227, 231, 239, 243, 254, 272, 272, 279, 289, 291, 300, 304, 304, 307, 311, 333, 340], "ζ = 1/3*": [29, 34, 36, 40, 43, 46, 48, 51, 54, 55, 60, 63, 65, 77, 83, 83, 91, 94, 105, 106, 113, 119, 122, 132, 137, 142, 144, 148, 153, 159, 160, 168, 172, 177, 179, 188, 191, 196, 204, 205, 216, 220, 222, 228, 231, 239, 243, 253, 261, 265, 282, 284, 289, 294, 300, 311, 312, 319, 337, 338], "ζ = 1/2": [35, 36, 40, 40, 45, 46, 47, 50, 50, 53, 59, 61, 65, 75, 79, 89, 91, 97, 100, 101, 110, 121, 123, 129, 131, 143, 144, 154, 155, 156, 161, 168, 171, 180, 184, 184, 190, 198, 201, 212, 217, 220, 220, 227, 237, 240, 244, 244, 257, 263, 283, 284, 289, 296, 298, 311, 312, 320, 337, 340]}, "(0, 0, ζ)": {"ζ = 0": [0, 0, 0, 40, 40, 41, 46, 47, 47, 58, 65, 65, 71, 83, 83, 92, 95, 102, 102, 108, 108, 133, 133, 135, 135, 135, 144, 153, 153, 165, 165, 165, 175, 177, 177, 183, 183, 193, 198, 208, 208, 218, 224, 224, 231, 238, 243, 243, 272, 272, 280, 289, 289, 304, 304, 307, 307, 311, 333, 347], "ζ = 3/4*": [27, 27, 35, 39, 45, 45, 50, 50, 53, 60, 60, 66, 71, 71, 71, 85, 85, 98, 104, 118, 118, 126, 126, 132, 132, 132, 147, 153, 153, 156, 156, 166, 179, 179, 180, 188, 188, 200, 208, 209, 209, 216, 219, 219, 231, 239, 242, 242, 267, 267, 281, 281, 285, 304, 304, 308, 318, 318, 323, 345], "ζ = 3/2": [31, 38, 38, 38, 38, 39, 45, 59, 59, 66, 66, 66, 70, 70, 72, 72, 99, 100, 103, 111, 111, 114, 114, 122, 126, 126, 132, 150, 150, 164, 164, 175, 175, 183, 187, 189, 189, 194, 213, 214, 214, 223, 223, 231, 233, 233, 233, 244, 268, 268, 268, 268, 295, 307, 307, 310, 312, 326, 326, 344]}}, "density_of_states": {"bin_width_cm-1": 20, "percent_of_modes": [0, 6, 11, 8, 5, 6, 7, 8, 6, 7, 5, 7, 4, 4, 6, 6, 3, 1]}, "mean_frequency_cm-1": 165, "mean_frequency_by_element_cm-1": {"Bi": 74, "Sc": 204, "S": 204}, "debye_temperature_of_the_mean_frequency_K": 317, "widest_gap_cm-1": 0, "zero_point_energy_meV_per_atom": 30.7, "vibrational_free_energy_meV_per_atom": {"50 K": 30, "100 K": 24, "200 K": 2, "298 K": -30, "600 K": -173, "1000 K": -422}, "vibrational_entropy_J_per_K_mol_atoms": {"50 K": 5.8, "100 K": 14.2, "200 K": 27.4, "298 K": 36.4, "600 K": 53.2, "1000 K": 65.8}, "isochoric_heat_capacity_J_per_K_mol_atoms": {"50 K": 8.5, "100 K": 15.9, "200 K": 21.7, "298 K": 23.3, "600 K": 24.5, "1000 K": 24.8}, "isochoric_specific_heat_at_298_K_J_per_g_K": 0.27, "mean_on_site_force_constant_N_per_m": {"Bi": 96, "Sc": 126, "S": 90}, "rms_displacement_along_one_axis_at_298_K_Å": {"Bi": 0.121, "Sc": 0.109, "S": 0.12}, "rms_displacement_along_one_axis_at_0_K_Å": {"Bi": 0.038, "Sc": 0.049, "S": 0.057}, "rms_displacement_by_axis_at_298_K_Å": {"Bi": {"c": 0.112, "perpendicular to c": 0.125}, "Sc": {"c": 0.109, "perpendicular to c": 0.109}, "S": {"c": 0.125, "perpendicular to c": 0.118}}}, "structure": {"cell": {"a": 11.742, "c": 13.084}, "sites": [["Bi", "18f", 0.0562, 0.2656, 0.1986], ["Sc", "3a", 0, 0, 0], ["Sc", "3b", 0, 0, 0.5], ["S", "18f", 0.0297, 0.1985, 0.3957], ["S", "18f", 0.0323, 0.1896, 0.8828]], "relaxed_in": "r²SCAN+rVV10", "starting_structure": "a calculated one from the Alexandria database"}, "ground_state": {"method": "r²SCAN+rVV10", "program": "dft", "energy_above_hull_meV_per_atom": 62, "magnetic_order": "none"}, "notes_on_the_results": {"notes": ["The zone's boundary is listed only where a wave doubles the cell. The softest mode there has 78% of its kinetic energy on Bi and 18% on S.", "The spectrum has no gap wider than 6 cm⁻¹."]}, "run_times": {"this_property": ["r²SCAN+rVV10 single point, 96 runs: from 16 s (20 atoms, 4×4×4 k-mesh) to 2.5 min (40 atoms, 32 k-points) on 16 vCPUs, summing to 1.8 h.", "r²SCAN DFPT permittivity and Born charges with their ground state (20 atoms, 32 k-points, further k-points of its own for the field's response): 47 s on 16 vCPUs (AMD EPYC).", "phonopy, phonon spectrum and thermal properties from given force constants (20 atoms): 4 s on 4 vCPUs (AMD EPYC).", "phonopy, phonon density of states from given force constants (20 atoms): 2 s on 4 vCPUs (AMD EPYC).", "phonopy, phonon dispersion from given force constants (20 atoms): 2 s on 4 vCPUs (AMD EPYC).", "Together these used 29 vCPU-hours."]}}